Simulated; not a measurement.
{"title": "A matched pair for the selective deposition of HfO₂: HfCl₄, with SiMe₂(nOct)(NMe₂) as the inhibitor, on Cu(111) and on SiO₂", "precursor": "HfCl₄ [hafnium tetrachloride]", "inhibitor": "SiMe₂(nOct)(NMe₂) [(dimethylamino)dimethyl(octyl)silane]", "co-reactant": "H₂O [water]", "series": ["Selective deposition: HfCl₄ [hafnium tetrachloride], after each inhibitor, on two surfaces. The first is bare Cu(111), and the second is amorphous SiO₂ with 4.1 OH per nm²"], "method": "Plane-wave PAW DFT, on periodic slabs. Learned potentials quenched any glass and proposed the poses and paths, and r²SCAN+rVV10 refined the lowest, so it gives the structures, bond lengths and charges. The other functionals' energies are single points on those structures, with hybrids only where the slab has a gap. A lower pose or path may exist, and only a few sorts of first reaction were searched. On a layer those were up to three sorts at what is left of the surface, and one attack on the inhibitor.", "known_errors": "Such calculations failed our test of whether they predict a measured selectivity. A kinetic rule, which we fixed beforehand, turned their energies into a call of growth on one surface, on the other, or with no selectivity. It was right for 22 of 50 published cases (44%), where always saying “no selectivity” is right for 25. Of the 25 selective cases it got 6 and had 3 backwards, and it called 9 of the other 25 selective. Where all the functionals agreed it was right for 19 of 38. On 24 further cases it got 11, as does that same guess. This tests the slabs, the energies and that rule together, and says nothing of any one energy's accuracy. The simpler comparisons of rates that are given here weren't tested themselves, and neither they nor the methods' agreement should be read as a forecast of whether or where a film grows. Each surface is one small, ideal patch, which is taken to stay as it is. A rate is that of the most reactive site that was found, however scarce, so a face with few such sites can seem as reactive as one with many. Steps, grain boundaries, dirt, later reactions, the precursor's decomposition in the gas and the growth of nuclei are left out, so a ratio of first steps' rates isn't a film's selectivity. This method's transition states missed our check against measurements: r²SCAN+rVV10 put 18 of 19, mostly of small molecules on silicon and metals, lower against the gas than experiments do, and was off by 0.38 eV on average (76% of their mean size, or 3.7 decades in a rate at 250 °C), and rev-vdW-DF2 by 0.30 eV (59%). A second check judged r²SCAN+rVV10's mean errors by pass marks that we fixed beforehand. Its measurements are mostly of small molecules, and its desorptions mostly of weakly bound ones, near 200 K. The 55 free-energy barriers to desorption from metals were 22% off, mostly too high, which passes, but is no better than guessing one value for all (rev-vdW-DF2 was 30% off, mostly too low, and misses). Without Au and Ag r²SCAN+rVV10's error is 32%, which would miss. The 31 on bare oxides and graphite were 18% off, which passes (rev-vdW-DF2 was 29% off, and misses). The 20 prefactors of desorption were 1.5 decades off, mostly too high, which only just passes, but is no better than guessing one value for all. The 16 free-energy barriers to a first reaction on metals were 26% off, mostly too low, which misses (rev-vdW-DF2 was 26% off, mostly too low, and misses). The 14 free-energy barriers to a layer's decomposition on metals were 51% off, mostly too high, which misses, and is no better than guessing one value for all (rev-vdW-DF2 was 50% off, and misses). The worst was four times too high, in a perfect layer that left its fragments no free site, and 3 more layers gave no value. The 10 chances that a precursor reacts at a collision were 4.2 decades off, too high in 8, which misses, and is no better than guessing one value for all (rev-vdW-DF2 was 4.0 decades off, too high in 8, and misses). About half of those references are our estimates from the dose that saturates a face, whereas the calculation is for its best site. The 12 chances that H₂ or CH₄ reacts at a collision with a metal were 1.6 decades off, too high in 12, which passes (rev-vdW-DF2 was 1.0 decades off, too high in 10, and passes). The 43 full layers' densities were 27% off, which misses. On metals the outcome was right for 42 of 43 molecules that react on heating, and 18 of 27 that leave whole, which misses. Another 5 of its slowest cases hadn't ended. No rate was checked for a precursor of Mo, Ru or Hf, on a native oxide, or for any precursor on a layer. The SiO₂ slab isn't in its lowest form. The values here count from the slab as it was prepared, unless they say otherwise.", "definitions": "Energies are electronic ones, in eV, with no zero-point term. A binding energy, a top and a reaction energy count from the surface and the molecule apart, and are negative where they lie lower. A reaction's top is its highest saddle, or what stands in for one, and its products may lie higher still. Its barrier is that top above the whole molecule's bound state, as it's given. No barrier was searched between that state and the gas or a path's start, so the desorption barrier is taken as the binding's size. A reaction's values are those of the site where its path was followed, and its product may lie lower at another. A table of the fastest reaction's rates takes each method's own fastest at each temperature. But on a layer each reaction's way in from the gas was followed too, and gives the top where it's the harder step. A layer's loss counts from the intact layer, with any co-reactant apart. It's that of one of the better-held molecules, so a weaker one may go sooner, and the last ones later. A method that has no value for it is given r²SCAN+rVV10's in the fates. Those and the uptakes are a freshly dosed layer's, before any co-reactant. A star marks what is bound to the surface, and ·H a molecule or ligand that has taken up a hydrogen.", "rates": {"about": "Rates are by transition-state theory, from each named method's energies on r²SCAN+rVV10's structures, with a value for each temperature. The spread is the range of the methods' logarithms. rev-vdW-DF2 and optB88-vdW are close kin, so their agreement shows little. Gases are ideal, with their translation, rigid rotation, symmetry number and spin. Calculated vibrations are r²SCAN+rVV10's harmonic ones, of the whole molecule and of the surface's light atoms that it engages. A small imaginary one counts as real, and any under 50 cm⁻¹ is raised to that. Vibrations from the clean face are r²SCAN+rVV10's harmonic ones for the same sort of state without the inhibitor, so they leave out any entropy that crowding takes. Estimated vibrations come from a rule of ours, which turns a gas's rigid motions into soft vibrations and is fitted to calculated ones, so their prefactors are only typical ones. On 919 calculated states, most of them outside that fit, it misses the free energy's thermal part by 12% on average (about 13-fold in a rate at 280 °C), and by far more with bulky ligands, so it's shifted to match a like calculated state where there is one. Every site is taken to cover 0.2 nm², to match the calculated one, to ignore its neighbours and to trap each molecule that strikes it while it's empty. Desorption follows from that by detailed balance. “At once” marks a constant over kT/h, about 10¹³ s⁻¹, where this theory fails and no spread is given. A reaction's rate is how fast an unreacted site is converted for good, if that were its only reaction. A product can fall back until its by-product leaves, or until a further step uses it up, which is assumed to take a second. Only the time that a site spends unreacted is counted, so a rate can exceed that step's. A layer's group that leaves as a molecule counts as lost only once it's in the gas. An H atom that splits off an arriving molecule on a metal is assumed not to return. The rate includes the wait for a molecule, so it can't exceed the collisions, and methods that all reach that limit may still differ on the barrier. Tunnelling, other conformers and a weakly bound molecule's free gliding are left out, so the spread isn't the whole error. These are single steps on an ideal face, and not rates of growth.", "celsius": [150, 250, 350], "pressures_Pa": {"precursor": 10, "inhibitor": 100, "co-reactant": 100}}, "surfaces": {"Cu(111)": {"is": "bare Cu(111)", "work_function_eV": {"r²SCAN+rVV10": 4.93}}, "SiO₂": {"is": "amorphous SiO₂ with 4.1 OH per nm²", "note": "This is one patch of 1.5 nm² of one glass, whose sites differ from each other and from other patches'. It has strained small rings, and hollows about 5 Å deep.", "slab's_band_edges_from_the_vacuum_eV": {"r²SCAN+rVV10": {"highest_filled": -8.15, "lowest_empty": -1.93}, "HSE06-D3(BJ)": {"highest_filled": -9.09, "lowest_empty": -1.75}}}}, "precursor_on_the_clean_surfaces": {"Cu(111)": {"cell": "0.88 nm², 64 atoms before the gas, 4×4 k-points and 510 eV", "whole_molecule": {"held_by": "4 bonds between its Hf and the face's Cu and 3 bonds between its Cl and the face's Cu", "shortest_distances_Å": {"its Hf to the face's Cu": 2.51, "its Cl to the face's Cu": 2.43}, "its_most_stretched_bond": "Hf–Cl, by 8%", "bader_charge_of_the_bound_molecule_e": -0.3, "binding_energy_eV": {"r²SCAN+rVV10": -1.24, "rev-vdW-DF2": -0.72, "optB88-vdW": -0.78, "spread": "0.52 eV (42%)"}, "vibrations": "calculated", "desorption": {"log10_prefactor_per_second_at_250_C": 16.5, "log10_rate_constant_per_second": {"r²SCAN+rVV10": [3.0, 5.6, 7.4], "rev-vdW-DF2": [9.2, 10.6, 11.6], "optB88-vdW": [8.5, 10.1, 11.1], "spread": [6.2, 5.0, 4.2]}}}, "fastest_reaction_by_r²SCAN+rVV10_at_250_C": {"equation": "HfCl₄ → HfCl₃* + Cl*", "doubts": ["Some of these results are doubtful; see the notes after them."], "sort": "scission of its Hf–Cl bond", "lengths_at_its_top_Å": {"Hf–Cl, parting": 2.95}, "bader_charge_of_the_gas's_atoms_at_its_end_e": -0.21, "reaction_energy_eV": {"r²SCAN+rVV10": -1.19, "rev-vdW-DF2": -0.71, "optB88-vdW": -0.77, "spread": "0.48 eV (40%)"}, "vibrations": "calculated", "log10_prefactor_per_second_at_250_C": 12.8, "notes_on_the_results": {"doubts": ["By r²SCAN+rVV10 at 250 °C its product mostly falls back, so its rate rests on the assumed further step, and would be higher if that is quicker, as when its parts move apart on the metal or one of them desorbs."]}}}, "SiO₂": {"cell": "1.45 nm², 101 atoms before the gas, 1×1 k-points and 540 eV", "whole_molecule": {"held_by": "2 bonds between its Hf and the face's O and 2 hydrogen bonds between its Cl and the face's H", "shortest_distances_Å": {"its Hf to the face's O": 2.32, "its Cl to the face's H": 2.36}, "its_most_stretched_bond": "Hf–Cl, by 6%", "bader_charge_of_the_bound_molecule_e": -0.04, "binding_energy_eV": {"r²SCAN+rVV10": -1.32, "rev-vdW-DF2": -1.03, "optB88-vdW": -1.28, "HSE06-D3(BJ)": -1.36, "ωB97M-V": -1.44, "spread": "0.41 eV (31%)"}, "vibrations": "calculated", "desorption": {"log10_prefactor_per_second_at_250_C": 17.4, "log10_rate_constant_per_second": {"r²SCAN+rVV10": [3.0, 5.7, 7.6], "rev-vdW-DF2": [6.4, 8.5, 9.9], "optB88-vdW": [3.5, 6.2, 8.0], "HSE06-D3(BJ)": [2.5, 5.4, 7.3], "ωB97M-V": [1.6, 4.6, 6.7], "spread": [4.8, 3.9, 3.2]}}}, "fastest_reaction_by_r²SCAN+rVV10_at_250_C": {"equation": "O–H* + HfCl₄ → O–HfCl₃* + HCl", "sort": "exchange of its Cl with the face's O–H", "lengths_at_its_top_Å": {"O–H, parting": 1.39, "H–Cl, forming": 1.43, "Hf–O, forming": 2.1}, "reaction_energy_with_the_by_product_in_the_gas_eV": {"r²SCAN+rVV10": -0.56, "rev-vdW-DF2": -0.43, "optB88-vdW": -0.59, "HSE06-D3(BJ)": -0.66, "ωB97M-V": -0.67, "spread": "0.24 eV (43%)"}, "desorption_barrier_of_the_by_product_eV": {"r²SCAN+rVV10": 0.5, "rev-vdW-DF2": 0.4, "optB88-vdW": 0.49, "HSE06-D3(BJ)": 0.43, "ωB97M-V": 0.49, "spread": "0.10 eV (20%)"}, "vibrations": "calculated", "log10_prefactor_per_second_at_250_C": 12.5}}}, "inhibitor_on_the_clean_surfaces": {"Cu(111)": {"cell": "1.48 nm², 108 atoms before the gas, 3×3 k-points and 510 eV", "doubts": ["Some of these results are doubtful; see the notes after them."], "whole_molecule": {"held_by": "1 bond between its N and the face's Cu", "shortest_distances_Å": {"its N to the face's Cu": 2.31}, "its_most_stretched_bond": "Si–N, by 4%", "bader_charge_of_the_bound_molecule_e": -0.07, "binding_energy_eV": {"r²SCAN+rVV10": -1.82, "rev-vdW-DF2": -1.36, "optB88-vdW": -1.68, "spread": "0.46 eV (25%)"}, "vibrations": "calculated", "desorption": {"log10_prefactor_per_second_at_250_C": 20.7, "log10_rate_constant_per_second": {"r²SCAN+rVV10": [-1.0, 3.2, 6.0], "rev-vdW-DF2": [4.5, 7.6, 9.7], "optB88-vdW": [0.8, 4.6, 7.2], "spread": [5.5, 4.4, 3.7]}}}, "fastest_reaction_by_r²SCAN+rVV10_at_250_C": {"equation": "SiMe₂(nOct)(NMe₂) → C₁₂H₂₈NSi* + H*, by C–H scission", "doubts": ["Some of these results are doubtful; see the notes after them."], "sort": "scission of one of its C–H bonds", "lengths_at_its_top_Å": {"C–H, parting": 1.68}, "bader_charge_of_the_gas's_atoms_at_its_end_e": -0.69, "reaction_energy_eV": {"r²SCAN+rVV10": -1.59, "rev-vdW-DF2": -0.88, "optB88-vdW": -1.06, "spread": "0.71 eV (45%)"}, "vibrations": "calculated", "log10_prefactor_per_second_at_250_C": 12.1, "notes_on_the_results": {"doubts": ["By r²SCAN+rVV10 at 250 °C its H could return within a second, so its rate holds only if that H is carried off.", "On its path the molecule comes near its periodic image, so the values include that contact.", "Its reaction energy is that of a lower form of the product, to which no way was calculated."]}}, "other_reactions": [{"equation": "SiMe₂(nOct)(NMe₂) → SiMe₂(nOct)* + NMe₂*", "doubts": ["Some of these results are doubtful; see the notes after them."], "r²SCAN+rVV10": {"reaction_energy_eV": -1.25}, "notes_on_the_results": {"doubts": ["At 250 °C its product mostly falls back.", "On its path the molecule comes near its periodic image, so the values include that contact."]}}], "notes_on_the_results": {"doubts": ["The bound molecule comes within 2.6 Å of its periodic image, so its energy includes that contact."]}}, "SiO₂": {"cell": "2.90 nm², 202 atoms before the gas, 1×1 k-points and 540 eV", "doubts": ["Some of these results are doubtful; see the notes after them."], "whole_molecule": {"held_by": "1 hydrogen bond between its N and the face's H", "shortest_distances_Å": {"its N to the face's H": 1.51}, "its_most_stretched_bond": "Si–N, by 4%", "bader_charge_of_the_bound_molecule_e": 0.14, "binding_energy_eV": {"r²SCAN+rVV10": -1.35, "rev-vdW-DF2": -1.29, "optB88-vdW": -1.67, "HSE06-D3(BJ)": -1.47, "ωB97M-V": -1.33, "spread": "0.38 eV (28%)"}, "vibrations": "calculated", "desorption": {"log10_prefactor_per_second_at_250_C": 20.0, "log10_rate_constant_per_second": {"r²SCAN+rVV10": [4.8, 7.7, 9.7], "rev-vdW-DF2": [5.5, 8.3, 10.1], "optB88-vdW": [1.0, 4.6, 7.1], "HSE06-D3(BJ)": [3.3, 6.5, 8.7], "ωB97M-V": [5.0, 7.9, 9.8], "spread": [4.5, 3.7, 3.0]}}}, "fastest_reaction_by_r²SCAN+rVV10_at_250_C": {"equation": "O–H* + SiMe₂(nOct)(NMe₂) → O–SiMe₂(nOct)* + HNMe₂", "doubts": ["Its top is the highest structure on the lowest way through all that DFT's search calculated, and may be no true saddle.", "Some of these results are doubtful; see the notes after them."], "sort": "exchange of its NMe₂ with the face's O–H", "lengths_at_its_top_Å": {"O–H, parting": 1.89, "H–N, forming": 1.03, "Si–O, forming": 2.22}, "reaction_energy_with_the_by_product_in_the_gas_eV": {"r²SCAN+rVV10": -1.1, "rev-vdW-DF2": -1.0, "optB88-vdW": -1.26, "HSE06-D3(BJ)": -1.2, "ωB97M-V": -1.14, "spread": "0.26 eV (24%)"}, "the_same_with_the_product_settled_to_a_lower_form_which_the_rates_do_not_use_eV": {"r²SCAN+rVV10": -1.21, "rev-vdW-DF2": -1.09, "optB88-vdW": -1.4, "HSE06-D3(BJ)": -1.31, "ωB97M-V": -1.27, "spread": "0.31 eV (26%)"}, "desorption_barrier_of_the_by_product_eV": {"r²SCAN+rVV10": 0.51, "rev-vdW-DF2": 0.46, "optB88-vdW": 0.67, "HSE06-D3(BJ)": 0.49, "ωB97M-V": 0.55, "spread": "0.21 eV (41%)"}, "vibrations": "calculated", "log10_prefactor_per_second_at_250_C": 11.6, "notes_on_the_results": {"doubts": ["An approximate top stands in for its transition state, so its rate is rough."]}}, "notes_on_the_results": {"doubts": ["The bound molecule comes within 2.9 Å of its periodic image, so its energy includes that contact."]}}}, "inhibitor_layers": {"Cu(111)": {"form": "a layer of SiC₁₂H₂₈N from SiMe₂(nOct)(NMe₂), held by C–Cu and N–Cu bonds (SiMe₂(nOct)(NMe₂) → SiC₁₂H₂₈N* + ½ H₂)", "molecules_in_the_cell": 2, "molecules_per_nm2": 1.3, "height_Å": 7.3, "bonds_to_the_face": {"C–Cu": {"for_each_molecule": 2.5, "mean_Å": 2.23}, "N–Cu": {"for_each_molecule": 1.0, "mean_Å": 2.25}}, "share_of_the_face_hidden_from_above": 0.96, "widest_opening_from_above_Å": 1.1, "widest_opening_with_one_missing_Å": 6.5, "energy_of_adding_the_first_eV": {"r²SCAN+rVV10": -1.18, "rev-vdW-DF2": -0.66, "optB88-vdW": -0.91, "spread": "0.52 eV (44%)"}, "loss_by_heat": {"equation": "C₁₂H₂₈NSi* → CH₂* + C₁₁H₂₆NSi*", "doubts": ["Only the scission of one of each molecule's Si–C bonds was searched. Its other bonds may part far sooner.", "Some of these results are doubtful; see the notes after them."], "reaction_energy_eV": {"rev-vdW-DF2": 1.42, "optB88-vdW": 1.6}, "vibrations": "estimated", "log10_rate_of_crossing_its_top_per_molecule_per_second": {"rev-vdW-DF2": [-4.0, -0.7, 1.6], "optB88-vdW": [-6.1, -2.3]}, "notes_on_the_results": {"doubts": ["Its energy rises all the way to its products, with no transition state. By r²SCAN+rVV10 at 250 °C its product mostly falls back, so its rate of crossing is an upper limit on its decomposing by this path.", "In C₁₂H₂₈NSi* → CH₂* + C₁₁H₂₆NSi* nothing was followed to the gas. Its products lie where the path ended, which may be far above their lowest places. So the molecule may decompose nearly as fast as it crosses that top."]}}, "loss_by_H₂O": {"equation": "C₁₂H₂₈NSi* + H₂O → SiMe₂(nOct)(NMe₂) + OH*", "doubts": ["Some of these results are doubtful; see the notes after them."], "reaction_energy_with_the_by_product_in_the_gas_eV": {"r²SCAN+rVV10": 1.01, "rev-vdW-DF2": 0.84, "optB88-vdW": 1.15, "spread": "0.31 eV (31%)"}, "the_same_with_the_product_settled_to_a_lower_form_which_the_rates_do_not_use_eV": {"r²SCAN+rVV10": 0.88, "rev-vdW-DF2": 0.71, "optB88-vdW": 1.01, "spread": "0.30 eV (34%)"}, "vibrations": "calculated", "log10_rate_per_molecule_per_second": {"r²SCAN+rVV10": [-4.6, -3.3, -2.4], "rev-vdW-DF2": [-5.4, -4.0, -2.9], "optB88-vdW": [-4.5, -3.2, -2.3], "spread": [0.9, 0.8, 0.6]}, "notes_on_the_results": {"doubts": ["On its path the molecule comes near its periodic image, so the values include that contact."]}}}, "SiO₂": {"form": "a layer of SiC₁₀H₂₃ from SiMe₂(nOct)(NMe₂), held by Si–O bonds, in place of some of the face's H (SiMe₂(nOct)(NMe₂) + H* → SiC₁₀H₂₃* + C₂H₇N)", "molecules_in_the_cell": 4, "molecules_per_nm2": 2.8, "height_Å": 10.0, "bonds_to_the_face": {"Si–O": {"for_each_molecule": 1.0, "mean_Å": 1.67}}, "share_of_the_face_hidden_from_above": 0.99, "widest_opening_from_above_Å": 0.6, "widest_opening_with_one_missing_Å": 3.1, "face's_protons_left_in_the_cell": {"O–H": 2}, "energy_of_adding_the_first_eV": {"r²SCAN+rVV10": -1.47, "rev-vdW-DF2": -1.38, "optB88-vdW": -1.76, "HSE06-D3(BJ)": -1.64, "ωB97M-V": -1.55, "spread": "0.38 eV (26%)"}, "loss_by_heat": {"equation": "C₁₀H₂₃OSi* + H* → C₁₀H₂₄OSi", "doubts": ["Some of these results are doubtful; see the notes after them."], "reaction_energy_with_the_by_product_in_the_gas_eV": {"r²SCAN+rVV10": 3.26, "rev-vdW-DF2": 3.15, "optB88-vdW": 3.68, "HSE06-D3(BJ)": 3.35, "ωB97M-V": 3.38, "spread": "0.53 eV (16%)"}, "vibrations": "calculated", "log10_rate_per_molecule_per_second": {"r²SCAN+rVV10": [-17.4, -10.2, -5.4], "rev-vdW-DF2": [-16.1, -9.2, -4.6], "optB88-vdW": [-22.4, -14.2, -8.7], "HSE06-D3(BJ)": [-18.4, -11.0, -6.1], "ωB97M-V": [-18.9, -11.4, -6.3], "spread": [6.3, 5.0, 4.1]}, "notes_on_the_results": {"doubts": ["Its saddle is that of one stage of the reaction, and wasn't joined to the reactants and the product, so a higher one may lie on the way.", "The step C₁₀H₂₃OSi* + H* → C₁₀H₂₄OSi uses up a cell's 2 remaining acidic H, so by itself it can take at most 2 of its 4 molecules, and only thins the layer.", "The layer is crowded, in that its weakest molecule gains 0.5 eV less than a lone one in r²SCAN+rVV10. Any one molecule's loss can relieve that, so a fast loss may only thin the layer."]}}, "loss_by_H₂O": {"equation": "C₁₀H₂₃Si* + H₂O → C₁₀H₂₄OSi + H*", "doubts": ["Some of these results are doubtful; see the notes after them."], "reaction_energy_with_the_by_product_in_the_gas_eV": {"r²SCAN+rVV10": 1.02, "rev-vdW-DF2": 1.03, "optB88-vdW": 1.6, "HSE06-D3(BJ)": 1.19, "ωB97M-V": 1.29, "spread": "0.58 eV (57%)"}, "vibrations": "calculated", "log10_rate_per_molecule_per_second": {"r²SCAN+rVV10": [-11.6, -9.3, -7.7], "rev-vdW-DF2": [-12.2, -9.7, -8.0], "optB88-vdW": [-11.9, -9.5, -7.9], "HSE06-D3(BJ)": [-13.7, -10.9, -9.1], "ωB97M-V": [-12.2, -9.7, -8.1], "spread": [2.1, 1.6, 1.4]}, "notes_on_the_results": {"doubts": ["The layer is crowded, in that its weakest molecule gains 0.5 eV less than a lone one in r²SCAN+rVV10. Any one molecule's loss can relieve that, so a fast loss may only thin the layer."]}}}}, "precursor_on_a_full_layer": {"Cu(111)": {"note": "These take the layer as given, though r²SCAN+rVV10 doesn't show it to stay at 350 °C.", "cell": "1.48 nm², with 192 atoms in the slab and its layer, 2×2 k-points and a cutoff of 510 eV", "whole_molecule": {"held_by": "no bond or hydrogen bond, going by distances", "shortest_distances_Å": {"its Hf to an inhibitor's H": 3.23}, "height_of_its_Hf_above_the_undisturbed_layer's_highest_heavy_atom_Å": 1.2, "bader_charge_of_the_bound_molecule_e": 0.0, "binding_energy_eV": {"r²SCAN+rVV10": -0.43, "rev-vdW-DF2": -0.38, "optB88-vdW": -0.55, "spread": "0.17 eV (40%)"}, "vibrations": "estimated", "desorption": {"log10_rate_constant_per_second": {"r²SCAN+rVV10": [12.6, "at once", "at once"], "rev-vdW-DF2": ["at once", "at once", "at once"], "optB88-vdW": [11.2, 12.2, 12.9]}}}, "other_reactions": [{"equation": "[C₁₂H₂₈NSi]* + HfCl₄ → Cl* + [C₁₂H₂₈NSi]HfCl₃*, where the inhibitor's group is in square brackets", "r²SCAN+rVV10": {"reaction_energy_eV": 0.36}, "notes_on_the_results": {"doubts": ["At 250 °C its product mostly falls back."]}}]}, "SiO₂": {"cell": "1.45 nm², with 233 atoms in the slab and its layer, 1×1 k-points and a cutoff of 540 eV", "whole_molecule": {"held_by": "no bond or hydrogen bond, going by distances", "shortest_distances_Å": {"its Hf to an inhibitor's H": 3.43}, "height_of_its_Hf_above_the_undisturbed_layer's_highest_heavy_atom_Å": -2.6, "bader_charge_of_the_bound_molecule_e": 0.01, "binding_energy_eV": {"r²SCAN+rVV10": -0.66, "rev-vdW-DF2": -0.57, "optB88-vdW": -0.82, "HSE06-D3(BJ)": -0.78, "ωB97M-V": -0.74, "spread": "0.25 eV (38%)"}, "vibrations": "estimated", "desorption": {"log10_prefactor_per_second_at_250_C": 16.5, "log10_rate_constant_per_second": {"r²SCAN+rVV10": [10.0, 11.2, 12.1], "rev-vdW-DF2": [11.0, 12.1, 12.8], "optB88-vdW": [8.0, 9.7, 10.7], "HSE06-D3(BJ)": [8.5, 10.0, 11.1], "ωB97M-V": [9.0, 10.4, 11.4], "spread": [3.0, 2.4, 2.1]}}}, "fastest_reaction_by_r²SCAN+rVV10_at_250_C": {"equation": "O–H* + HfCl₄ → O–HfCl₃* + HCl", "sort": "exchange of its Cl with the face's O–H", "lengths_at_its_top_Å": {"O–H, parting": 1.6, "H–Cl, forming": 1.35, "Hf–O, forming": 2.07}, "reaction_energy_with_the_by_product_in_the_gas_eV": {"r²SCAN+rVV10": 0.98, "rev-vdW-DF2": 1.28, "optB88-vdW": 1.03, "HSE06-D3(BJ)": 0.97, "ωB97M-V": 0.62, "spread": "0.66 eV (67%)"}, "desorption_barrier_of_the_by_product_eV": "The products lie under 0.1 eV higher apart than where the path ended, which may be a strained state.", "vibrations": "from the clean face and estimated", "log10_prefactor_per_second_at_250_C": 11.6}, "other_reactions": [{"equation": "O–[C₁₀H₂₃Si]* + HfCl₄ → O–HfCl₃* + [C₁₀H₂₃Si]Cl, where the inhibitor's group is in square brackets", "doubts": ["Some of these results are doubtful; see the notes after them."], "r²SCAN+rVV10": {"reaction_energy_with_the_by_product_in_the_gas_eV": 0.83}, "notes_on_the_results": {"doubts": ["Its saddle wasn't followed down to the reactants and the products."]}}]}}, "precursor_on_a_layer_with_one_molecule_missing": {"Cu(111)": {"note": "These take the layer as given, though r²SCAN+rVV10 doesn't show it to stay at 350 °C.", "cell": "1.48 nm², with 150 atoms in the slab and its layer, 2×2 k-points and a cutoff of 510 eV", "not_searched": ["No further reaction was searched, since in the learned potential the precursor reacts freely with the face itself."], "whole_molecule": {"held_by": "bonding of its Hf to the face's Cu and bonding of its Cl to the face's Cu", "shortest_distances_Å": {"its Cl to the face's Cu": 2.41, "its Hf to the face's Cu": 2.69}, "height_of_its_Hf_above_the_undisturbed_layer's_highest_heavy_atom_Å": -2.3, "bader_charge_of_the_bound_molecule_e": -0.33, "binding_energy_eV": {"r²SCAN+rVV10": -1.62, "rev-vdW-DF2": -1.18, "optB88-vdW": -1.36, "spread": "0.44 eV (27%)"}, "vibrations": "estimated", "desorption": {"log10_prefactor_per_second_at_250_C": 16.8, "log10_rate_constant_per_second": {"r²SCAN+rVV10": [-1.7, 1.9, 4.3], "rev-vdW-DF2": [3.5, 6.0, 7.8], "optB88-vdW": [1.4, 4.3, 6.3], "spread": [5.2, 4.1, 3.5]}}}, "fastest_reaction_by_r²SCAN+rVV10_at_250_C": {"equation": "HfCl₄ → HfCl₃* + Cl*", "doubts": ["Some of these results are doubtful; see the notes after them."], "sort": "scission of its Hf–Cl bond", "lengths_at_its_top_Å": {"Hf–Cl, parting": 3.22}, "reaction_energy_eV": {"r²SCAN+rVV10": -1.42, "rev-vdW-DF2": -0.99, "optB88-vdW": -1.14, "spread": "0.43 eV (30%)"}, "vibrations": "from the clean face and estimated", "log10_prefactor_per_second_at_250_C": 13.1, "notes_on_the_results": {"doubts": ["By r²SCAN+rVV10 at 250 °C its product mostly falls back, so its rate rests on the assumed further step, and would be higher if that is quicker, as when its parts move apart on the metal or one of them desorbs."]}}}, "SiO₂": {"cell": "1.45 nm², with 200 atoms in the slab and its layer, 1×1 k-points and a cutoff of 540 eV", "whole_molecule": {"held_by": "bonding of its Hf to the face's O", "shortest_distances_Å": {"its Hf to the face's O": 2.25}, "height_of_its_Hf_above_the_undisturbed_layer's_highest_heavy_atom_Å": -5.9, "bader_charge_of_the_bound_molecule_e": -0.06, "binding_energy_eV": {"r²SCAN+rVV10": -0.96, "rev-vdW-DF2": -0.73, "optB88-vdW": -0.95, "HSE06-D3(BJ)": -1.08, "ωB97M-V": -1.07, "spread": "0.35 eV (36%)"}, "vibrations": "estimated", "desorption": {"log10_prefactor_per_second_at_250_C": 17.5, "log10_rate_constant_per_second": {"r²SCAN+rVV10": [6.1, 8.3, 9.7], "rev-vdW-DF2": [8.8, 10.5, 11.6], "optB88-vdW": [6.2, 8.4, 9.8], "HSE06-D3(BJ)": [4.7, 7.2, 8.8], "ωB97M-V": [4.8, 7.3, 8.9], "spread": [4.1, 3.3, 2.8]}}}, "other_reactions": [{"equation": "O–[C₁₀H₂₃Si]* + HfCl₄ → O–HfCl₃* + [C₁₀H₂₃Si]Cl, where the inhibitor's group is in square brackets", "doubts": ["Some of these results are doubtful; see the notes after them."], "r²SCAN+rVV10": {"reaction_energy_with_the_by_product_in_the_gas_eV": 0.57}, "notes_on_the_results": {"doubts": ["Its saddle wasn't followed down to the reactants and the products.", "The search met a form of the layer that lies 0.50 eV below the one that it was given, and its energies count from that."]}}], "notes_on_the_results": {"doubts": ["The search met a form of the layer that lies 0.50 eV below the one that it was given, and its energies count from that."]}}}, "comparison": {"about": "These are calculated steps on ideal slabs, and no forecast of whether or where a film grows, even where the methods agree. A rule that we built on such steps called 22 of 50 published cases of selective deposition rightly (44%), where always saying “no selectivity” gets 25. What follows comes from the same states as the rates above. The precursor's uptake is how often an empty site gains it for at least a second. Where the bound molecule stays that long, every collision is assumed to count, less any that a calculated saddle before that state turns back. Otherwise it's the collisions times the chance of its likeliest reaction that leaves its central atom there. It has a range where a product can fall back or carry that atom off, or where the whole molecule, if it ignored its neighbours, would fill most sites but leaves within a second, as the further step that uses that state up takes a second or no time. Where r²SCAN+rVV10 has a by-product leave within that second, its calculated exit is the further step, and gives no range. By our own criterion the inhibitor stays where a lone molecule takes the layer's form within 100 s at 100 Pa, and then can't return to the gas within a second. A form that loses an H to a metal, or an acidic one to a bare metallic nitride's N or a metal's adsorbed O (whose hop to the metal is assumed), stays instead unless it's over 0.2 eV uphill in free energy, with that H adsorbed or gone as H₂ at 0.1 Pa, and always where we lack the H's energy. The layer is then taken to be complete, unless heat removes one of its molecules, or takes one over the top of a scission on a metal (other than a β hydrogen's), within a second, which may only thin it, and the precursor then has no rate. Nor has it where a form that wouldn't last crosses such a top, or loses one of two fragments other than H, sooner than it returns to the gas. Otherwise, where no form stays the surface is taken to be clean, though a few molecules may still break there, and where only another form does, whose layer wasn't calculated, the precursor has no rate. A layer is full by our own cut-off on what a further molecule gains, and a missing molecule's site is as it was before the inhibitor came. Further bonds, cross-links and reactions of a molecule's leftover ligands are left out, and only a few sorts of loss were searched. A form that has given off a by-product is assumed not to return, though on a hydroxylated oxide it might, by taking a neighbouring OH's proton.", "the_inhibitor's_fate": {"Cu(111)": {"note": "These leave out a possible way of decomposing, which wasn't searched.", "rev-vdW-DF2": ["stays only if its by-product can't return", "doesn't stay", "doesn't stay"], "optB88-vdW": ["reacts too slowly to stay", "stays only if its by-product can't return", "doesn't stay"]}, "SiO₂": {"r²SCAN+rVV10": ["stays", "stays", "stays"], "rev-vdW-DF2": ["stays", "stays", "stays"], "optB88-vdW": ["stays", "stays", "stays"], "HSE06-D3(BJ)": ["stays", "stays", "stays"], "ωB97M-V": ["stays", "stays", "stays"]}}, "log10_of_the_precursor's_uptake_on_Cu(111)_over_that_on_SiO₂": {"without the inhibitor": {"r²SCAN+rVV10": ["-3.0 to 0.0", "-5.5 to 0.0", "-7.1 to 0.0"], "rev-vdW-DF2": ["-8.7 to 0.1", "-9.8 to 0.4", "-10.1 to 0.9"], "optB88-vdW": ["-8.1 to 0.0", "-9.6 to 0.0", "-10.5 to 0.0"], "spread": [5.7, 4.3, 3.4]}}, "at_250_C": {"without the inhibitor": "By r²SCAN+rVV10, on Cu(111) the precursor is taken up by reacting (HfCl₄ → HfCl₃* + Cl*), at about 10^-1 s⁻¹, or at about 10^4 s⁻¹ if that product, which can fall back, is used up at once. On SiO₂ the precursor is taken up by reacting (O–H* + HfCl₄ → O–HfCl₃* + HCl), at about 10^4 s⁻¹. Its calculated uptake is left undecided between the two by all 3 methods."}}}